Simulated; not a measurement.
{"material": "amorphous Mg₀.₇Al₀.₃O₀.₉₉N₀.₁₁ on 4H-SiC", "family": "amorphous insulators on GaN and silicon carbide", "design": {"channel": "4H-SiC", "host": "Mg", "guest": "Al", "share": 0.3, "nitrogen": 0.1}, "what": "one cell of amorphous Mg₀.₇Al₀.₃O₀.₉₉N₀.₁₁", "formula": "Al19Mg44N7O62", "method": "Quenched from the melt with the learned potential PET-MAD, which also gave the vibrations, and relaxed with its cell in r²SCAN (our DFT code). The gap with vibrations is from one snapshot, so its difference from the gap at rest is noisy. A gap is at Γ. It passes over one filled level for every 20 anions, and up to as many empty ones that are spread over fewer than ten atoms. The optical permittivity is from r²SCAN in VASP.", "check_against_measurements": {"summary": "Barriers for holes were compared with 18 photoemission values from three groups, mostly of simple oxides on GaN. A change of insulator within one group's values was 0.63 eV off, against 1.03 eV for predicting no change, but among the metal oxides alone it was hardly better than predicting no change. Barriers for electrons failed the same check (1.6 eV off, no better than no change), and oxynitrides, the interface's own dipole and the other properties are unchecked.", "properties": {"barrier for holes": {"bar": "missed, with an error in a change of 0.63 eV, where 0.5 was allowed and predicting no change gives 1.03", "least_change_taken_as_resolved": "0.65 eV"}}, "failed": {"barrier for electrons": "an error in a change of 1.63 eV, against a bar of 0.50 and 1.60 for predicting no change"}}, "known_limit": "Against 12 measured cases on GaN and SiC, ten of this method's conduction edges were within about 0.8 eV, as often high as low. MgO's was about 3 eV too low, and that of an oxide of Al and Ti 1.5 eV too high. So a change in the barrier for electrons between insulators was no better than predicting none.", "caveats": ["By our own rule, a cell is partly crystallised if its cations' strongest Bragg peak is over half a perfect crystal's. Glassy ones have 0.15 to 0.4 of it, and some lie between.", "The hybrid's gaps of these glasses can miss those of real films by about 2 eV either way. Silica's is 9.9 eV against a measured 8.9 (Afanas'ev and Stesmans, 2000), and MgO's barriers on GaN are 2.3 eV for holes and 0.1 for electrons, against a measured 1.2 and 2.8 (Supardan and colleagues, 2019)."], "quench_ps": 14.1, "partly_crystallised": false, "density_g_cm3": 2.83, "optical_permittivity_zz": 2.904, "gap_ev": {"r2scan": 3.064, "hse06": 3.906, "dielectric_dependent_pbe0": 5.433, "dielectric_dependent_pbe0_with_vibrations": 5.091}, "cations": {"Al": {"anions_around": 4.105, "median_bond_angstrom": 1.792}, "Mg": {"anions_around": 4.409, "median_bond_angstrom": 2.027}}, "largest_force_left_ev_angstrom": 0.05, "structure_from_learned_potential": {"lattice_angstrom": [[11.626, 0.0, 0.0], [0.0, 11.626, 0.0], [0.0, 0.0, 11.626]], "sites_fractional": [["Mg", 0.0069, 0.8325, 0.136], ["O", 0.0062, 0.8031, 0.3173], ["Al", 0.3979, 0.9151, 0.3653], ["O", 0.6815, 0.8895, 0.9897], ["O", 0.7219, 0.116, 0.8056], ["O", 0.2348, 0.3776, 0.4326], ["Mg", 0.394, 0.3778, 0.366], ["O", 0.247, 0.6908, 0.4944], ["O", 0.8147, 0.6542, 0.3428], ["Al", 0.5603, 0.5702, 0.4798], ["Mg", 0.6972, 0.7666, 0.3663], ["O", 0.1071, 0.4569, 0.6229], ["Mg", 0.1588, 0.2957, 0.1434], ["Mg", 0.4776, 0.2083, 0.8953], ["Mg", 0.0197, 0.8516, 0.6522], ["Al", 0.1842, 0.2177, 0.9064], ["Al", 0.0373, 0.9803, 0.9464], ["O", 0.2173, 0.484, 0.8265], ["O", 0.0395, 0.5169, 0.1444], ["Mg", 0.4232, 0.3618, 0.0737], ["O", 0.5726, 0.2871, 0.0129], ["Al", 0.1063, 0.5494, 0.747], ["Al", 0.5297, 0.6131, 0.9935], ["Al", 0.9846, 0.4511, 0.2681], ["Al", 0.3203, 0.9914, 0.9522], ["O", 0.4907, 0.1055, 0.6436], ["Mg", 0.009, 0.4579, 0.9857], ["Mg", 0.8919, 0.6514, 0.6752], ["O", 0.8408, 0.7005, 0.0707], ["O", 0.2444, 0.1461, 0.5049], ["O", 0.2232, 0.1669, 0.2307], ["Al", 0.2486, 0.7601, 0.6352], ["O", 0.4464, 0.9274, 0.5061], ["O", 0.3212, 0.2706, 0.9473], ["Mg", 0.8516, 0.2536, 0.2768], ["N", 0.5611, 0.6772, 0.8548], ["N", 0.6735, 0.2909, 0.6143], ["O", 0.8386, 0.4998, 0.6009], ["O", 0.7013, 0.4562, 0.7988], ["Mg", 0.6334, 0.3007, 0.4407], ["Al", 0.2902, 0.7632, 0.0661], ["Mg", 0.5872, 0.0324, 0.7668], ["Mg", 0.6854, 0.8017, 0.8404], ["O", 0.8849, 0.3061, 0.7496], ["O", 0.4269, 0.6894, 0.0817], ["Mg", 0.1674, 0.0516, 0.7338], ["Mg", 0.3091, 0.3531, 0.7911], ["Mg", 0.7669, 0.0424, 0.0446], ["N", 0.4551, 0.0253, 0.8773], ["O", 0.232, 0.921, 0.6384], ["O", 0.8425, 0.923, 0.1637], ["O", 0.2189, 0.6169, 0.2928], ["O", 0.6512, 0.7539, 0.2073], ["O", 0.8541, 0.1044, 0.6234], ["Mg", 0.3892, 0.1387, 0.2131], ["Al", 0.1849, 0.5581, 0.1589], ["Mg", 0.4142, 0.1164, 0.4843], ["O", 0.3885, 0.7652, 0.6898], ["Mg", 0.4061, 0.9424, 0.6649], ["O", 0.7223, 0.925, 0.4122], ["O", 0.0046, 0.5425, 0.394], ["Mg", 0.9383, 0.0599, 0.1956], ["N", 0.9637, 0.5466, 0.8305], ["Mg", 0.5303, 0.9764, 0.0377], ["O", 0.6051, 0.7171, 0.5012], ["Mg", 0.1509, 0.7607, 0.8798], ["Mg", 0.5098, 0.6657, 0.2262], ["Mg", 0.1534, 0.237, 0.3717], ["O", 0.0612, 0.0024, 0.1037], ["Mg", 0.5467, 0.708, 0.6724], ["Mg", 0.1583, 0.5223, 0.472], ["N", 0.1241, 0.7055, 0.7155], ["O", 0.8481, 0.3886, 0.9728], ["Al", 0.3429, 0.6518, 0.38], ["O", 0.5596, 0.5377, 0.6336], ["O", 0.6923, 0.2117, 0.3198], ["O", 0.0772, 0.2887, 0.988], ["O", 0.918, 0.0964, 0.3606], ["O", 0.4571, 0.2916, 0.2245], ["O", 0.0363, 0.3113, 0.2664], ["O", 0.0303, 0.9679, 0.7791], ["N", 0.2911, 0.8401, 0.9321], ["Mg", 0.1841, 0.2891, 0.5818], ["O", 0.1918, 0.8228, 0.1618], ["Al", 0.749, 0.8164, 0.1082], ["Mg", 0.5319, 0.495, 0.7958], ["Mg", 0.2075, 0.9968, 0.1865], ["Mg", 0.6786, 0.4118, 0.9854], ["O", 0.5995, 0.8772, 0.7043], ["O", 0.8396, 0.7786, 0.778], ["O", 0.6228, 0.0651, 0.1389], ["O", 0.2467, 0.9377, 0.3535], ["O", 0.4514, 0.4864, 0.9486], ["Al", 0.9503, 0.6896, 0.3995], ["Mg", 0.912, 0.2285, 0.9844], ["O", 0.1833, 0.0639, 0.9145], ["Al", 0.9528, 0.117, 0.5102], ["O", 0.9077, 0.0639, 0.9378], ["N", 0.4557, 0.5487, 0.3674], ["Al", 0.85, 0.434, 0.8255], ["O", 0.4059, 0.7742, 0.3136], ["O", 0.4665, 0.327, 0.7554], ["O", 0.2635, 0.435, 0.1175], ["Al", 0.5216, 0.2546, 0.6339], ["Mg", 0.2914, 0.5181, 0.9651], ["O", 0.0204, 0.9788, 0.5245], ["O", 0.1942, 0.2289, 0.7512], ["Al", 0.7743, 0.21, 0.6984], ["O", 0.3612, 0.0116, 0.0993], ["O", 0.4712, 0.2798, 0.4897], ["Mg", 0.6143, 0.2309, 0.1681], ["O", 0.2015, 0.64, 0.0297], ["O", 0.6665, 0.4644, 0.4618], ["Mg", 0.6111, 0.8926, 0.5365], ["Mg", 0.1754, 0.7875, 0.3205], ["Mg", 0.8178, 0.5074, 0.4241], ["Mg", 0.8678, 0.0186, 0.7787], ["Mg", 0.4304, 0.7933, 0.8504], ["O", 0.0221, 0.8258, 0.964], ["Mg", 0.184, 0.9943, 0.4932], ["Mg", 0.9102, 0.7083, 0.9155], ["Mg", 0.8997, 0.9233, 0.4058], ["O", 0.0263, 0.2488, 0.5192], ["O", 0.9341, 0.7464, 0.5373], ["Mg", 0.7674, 0.5892, 0.181], ["Al", 0.693, 0.4472, 0.6301], ["O", 0.4693, 0.0462, 0.3287], ["O", 0.8425, 0.1794, 0.1274], ["O", 0.8352, 0.4326, 0.2692], ["Mg", 0.6489, 0.0448, 0.3064], ["O", 0.6311, 0.5443, 0.0862], ["Mg", 0.9611, 0.3746, 0.614]]}, "structure_after_r2scan": {"lattice_angstrom": [[11.766, 0.053, 0.007], [0.053, 11.482, 0.01], [0.007, 0.01, 11.605]], "sites_fractional": [["Mg", 0.0104, 0.8337, 0.1373], ["O", 0.0076, 0.8046, 0.3174], ["Al", 0.3967, 0.9155, 0.3663], ["O", 0.681, 0.8889, 0.9897], ["O", 0.7235, 0.1095, 0.8061], ["O", 0.235, 0.3797, 0.4317], ["Mg", 0.3931, 0.3778, 0.3661], ["O", 0.249, 0.6916, 0.4946], ["O", 0.8158, 0.6571, 0.3429], ["Al", 0.5604, 0.5692, 0.4797], ["Mg", 0.6962, 0.7674, 0.3659], ["O", 0.1057, 0.458, 0.6215], ["Mg", 0.1568, 0.2948, 0.1431], ["Mg", 0.4761, 0.2076, 0.8949], ["Mg", 0.0279, 0.8527, 0.6494], ["Al", 0.1847, 0.2199, 0.9054], ["Al", 0.038, 0.9808, 0.9467], ["O", 0.2182, 0.4852, 0.8237], ["O", 0.0407, 0.5174, 0.1448], ["Mg", 0.4232, 0.3628, 0.0739], ["O", 0.5718, 0.2862, 0.0107], ["Al", 0.1061, 0.5507, 0.7455], ["Al", 0.5274, 0.6119, 0.9945], ["Al", 0.9842, 0.4515, 0.2679], ["Al", 0.3206, 0.9913, 0.9513], ["O", 0.4929, 0.105, 0.6437], ["Mg", 0.0066, 0.4597, 0.986], ["Mg", 0.8898, 0.6569, 0.6749], ["O", 0.8362, 0.6951, 0.0663], ["O", 0.2466, 0.1492, 0.5051], ["O", 0.2245, 0.1677, 0.2314], ["Al", 0.2513, 0.7602, 0.6365], ["O", 0.4433, 0.9288, 0.5076], ["O", 0.3207, 0.2706, 0.9453], ["Mg", 0.8483, 0.2536, 0.2766], ["N", 0.5605, 0.6757, 0.8554], ["N", 0.6756, 0.2882, 0.6149], ["O", 0.8377, 0.5019, 0.6023], ["O", 0.7022, 0.4563, 0.8], ["Mg", 0.6329, 0.3018, 0.4403], ["Al", 0.2898, 0.7632, 0.0659], ["Mg", 0.5882, 0.0306, 0.7671], ["Mg", 0.6838, 0.7994, 0.8419], ["O", 0.8842, 0.305, 0.7504], ["O", 0.4264, 0.6899, 0.0829], ["Mg", 0.1639, 0.053, 0.7341], ["Mg", 0.3111, 0.3532, 0.7886], ["Mg", 0.7657, 0.0431, 0.0426], ["N", 0.4551, 0.022, 0.8762], ["O", 0.2325, 0.9225, 0.6395], ["O", 0.8428, 0.9202, 0.1618], ["O", 0.2203, 0.6159, 0.2936], ["O", 0.6516, 0.7519, 0.2068], ["O", 0.8567, 0.0986, 0.6242], ["Mg", 0.3878, 0.1385, 0.2132], ["Al", 0.1847, 0.5576, 0.1596], ["Mg", 0.4147, 0.1176, 0.485], ["O", 0.3896, 0.765, 0.6907], ["Mg", 0.4046, 0.9452, 0.6674], ["O", 0.7198, 0.9266, 0.4133], ["O", 0.0041, 0.5434, 0.3939], ["Mg", 0.9355, 0.0584, 0.1964], ["N", 0.9635, 0.548, 0.8279], ["Mg", 0.5301, 0.9748, 0.0382], ["O", 0.604, 0.7173, 0.4999], ["Mg", 0.1512, 0.761, 0.8795], ["Mg", 0.5104, 0.6639, 0.2268], ["Mg", 0.1548, 0.2384, 0.3716], ["O", 0.0605, 0.005, 0.1048], ["Mg", 0.5468, 0.7078, 0.673], ["Mg", 0.1578, 0.5253, 0.4705], ["N", 0.1257, 0.7073, 0.7137], ["O", 0.8486, 0.3898, 0.9734], ["Al", 0.3441, 0.6506, 0.38], ["O", 0.561, 0.5361, 0.6336], ["O", 0.6906, 0.2133, 0.3179], ["O", 0.0772, 0.2897, 0.9871], ["O", 0.9149, 0.0963, 0.3625], ["O", 0.4561, 0.2914, 0.2237], ["O", 0.0361, 0.3102, 0.2664], ["O", 0.0322, 0.9658, 0.7802], ["N", 0.2905, 0.8395, 0.9308], ["Mg", 0.1827, 0.2921, 0.5813], ["O", 0.1923, 0.8231, 0.1624], ["Al", 0.749, 0.8144, 0.1074], ["Mg", 0.5327, 0.4941, 0.7966], ["Mg", 0.2073, 0.998, 0.1858], ["Mg", 0.6798, 0.4096, 0.9838], ["O", 0.6017, 0.8751, 0.7031], ["O", 0.8391, 0.7882, 0.7799], ["O", 0.6221, 0.0645, 0.1381], ["O", 0.2477, 0.9388, 0.3533], ["O", 0.4481, 0.4865, 0.9484], ["Al", 0.9496, 0.6913, 0.3987], ["Mg", 0.9138, 0.2272, 0.9841], ["O", 0.1835, 0.0648, 0.9145], ["Al", 0.9538, 0.117, 0.5113], ["O", 0.9076, 0.0613, 0.9372], ["N", 0.4572, 0.5469, 0.3681], ["Al", 0.8499, 0.4354, 0.8258], ["O", 0.4066, 0.7742, 0.3137], ["O", 0.4676, 0.327, 0.755], ["O", 0.2624, 0.4326, 0.1176], ["Al", 0.5248, 0.2549, 0.6335], ["Mg", 0.2892, 0.5156, 0.9644], ["O", 0.0258, 0.9797, 0.523], ["O", 0.1945, 0.2304, 0.7501], ["Al", 0.7769, 0.2051, 0.6998], ["O", 0.3607, 0.0122, 0.0985], ["O", 0.473, 0.2813, 0.4901], ["Mg", 0.6111, 0.232, 0.1678], ["O", 0.2015, 0.6396, 0.0301], ["O", 0.6694, 0.4658, 0.4614], ["Mg", 0.6069, 0.8939, 0.5357], ["Mg", 0.1755, 0.788, 0.3216], ["Mg", 0.8189, 0.5086, 0.4248], ["Mg", 0.8658, 0.0022, 0.7803], ["Mg", 0.4309, 0.7939, 0.8516], ["O", 0.0233, 0.8245, 0.9662], ["Mg", 0.1869, 0.9967, 0.4933], ["Mg", 0.9109, 0.7105, 0.9153], ["Mg", 0.8975, 0.9222, 0.4128], ["O", 0.0258, 0.2495, 0.5203], ["O", 0.9314, 0.7525, 0.5358], ["Mg", 0.765, 0.5871, 0.1804], ["Al", 0.6946, 0.4465, 0.6307], ["O", 0.4693, 0.0457, 0.3284], ["O", 0.8415, 0.1798, 0.1264], ["O", 0.8364, 0.4339, 0.2687], ["Mg", 0.6474, 0.0452, 0.3059], ["O", 0.6273, 0.5402, 0.0878], ["Mg", 0.9619, 0.3759, 0.6171]]}, "run_times": ["r²SCAN and HSE06 on the channel's crystal in our DFT code (8 atoms): 8 s on 16 vCPUs (Intel Xeon).", "melt, quench and vibrations of the glass with PET-MAD, 6 runs (132 atoms): 1,920 to 2,466 s each on 4 vCPUs (AMD EPYC).", "r²SCAN relaxation of the glass in our DFT code, 6 runs (132 atoms): 104 to 499 s each on 16 vCPUs (AMD EPYC, Intel Xeon).", "levels of the glass in our DFT code, once with HSE06 and twice with dielectric-dependent PBE0, 6 runs (132 atoms): 377 to 554 s each on 16 vCPUs (Intel Xeon).", "melt and quench of the insulator on the channel with PET-MAD, 10 runs (305 atoms): 877 to 1,864 s each on 16 vCPUs (AMD EPYC, Intel Xeon).", "r²SCAN relaxation of the stack in our DFT code, 10 runs (401 atoms): 151 to 727 s each on 16 vCPUs (AMD EPYC, Intel Xeon)."]}